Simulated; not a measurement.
{"fragment": "MoOCl4", "formula": "MoOCl4", "covered_by": "NH*, 12 in the cell, or 10.7 a nm²", "face": "Mo(110)", "about": "Part of a network of reactions for the thermal atomic layer deposition of Mo on itself. The slab was cut from the crystal at rev-vdW-DF2's lattice (a = 3.149 Å), and is 6.7 Å thick, with its lowest 50% of atoms held. In rev-vdW-DF2's tests of this slab with Cl, CO and an adatom, a finer k-mesh than the energies' moved an energy of adsorption by up to 0.03 eV (1.5%), a wider cell (where the site was the same) by 0.02 eV (0.8%), and more held layers by 0.02 eV (0.9%), where the percentages are of those energies' mean size. ", "method": "Plane-wave PAW DFT in our DFT code. rev-vdW-DF2 made the structures and vibrations, from starts that learned potentials proposed, and r²SCAN+rVV10, optB88-vdW and RPBE are single points on those structures. optB88-vdW is close kin to rev-vdW-DF2, so their agreement shows little. RPBE has no dispersion, so it binds large fragments too weakly, to the slab and to each other. A star marks what is adsorbed. Energies are electronic, with no zero-point energy unless they say so. PET-MAD ran with D3 dispersion. The slab is Mo64, with its lowest 32 atoms held, in a cell of 1.12 nm² by 27.5 Å, with a dipole correction. Its k-mesh is 2×2 shifted for structures and 3×3 for energies, which are extrapolated from a Gaussian smearing of 0.2 eV. Each energy had a search for lower electronic states. rev-vdW-DF2's also tested for a magnet, and the other methods have spin only where it found one. In a bond or a structure the slab's atoms are marked (s) and the layer's (l), and z is from the slab's highest atom under the layer alone. Atoms count as bonded within 1.22 times the sum of their covalent radii plus 0.1 Å, and hollows of different stacking aren't told apart. Wavenumbers are with the slab held still, so by the reduced mass the stretch of a bond to one of its atoms is too low, by up to about half where that atom is much the lighter. The layer is held still too, so the stretch of a heavy atom's bond to one of its light atoms can be several times too low. The layer's copies are spectators, and whatever the equation names is added to them. Every structure has that same count, which stay whole on the slab but are arranged anew, and its energy is taken against the layer alone, as its own search arranged it, which needn't be the lowest way. What is added can squeeze the spectators into the rest of a small cell, which can cost more than on a wide face at this coverage. Only a metal atom that is added, bare or in a complex, may bond to spectators, and not if one of its ligands is their like. Any other bond to one counts as another species, and so as another step. Whether such a layer would form, or last at a process's temperature, isn't tested here.", "the_layer_alone_in_rev-vdW-DF2": {"copies_by_their_bonds": {"N to 3 Mo": 8, "N to 4 Mo": 4}}, "known_errors": ["Against 9 binding energies of H, O and small molecules on Ru, Rh and Ir, derived from measurements, the mean absolute error was 0.33 eV (29% of the mean size) in rev-vdW-DF2, 0.49 (43%) in r²SCAN+rVV10, 0.33 (29%) in optB88-vdW and 0.29 (25%) in RPBE. In rev-vdW-DF2, all of them were too strong. RPBE's error is mostly that of NH₃ and two alkanes, which it binds too weakly or not at all. In rev-vdW-DF2, 7 differences between them of over 0.2 eV (0.61 on average) were 25% off, and 100% had the right sign. So rev-vdW-DF2 missed our pass mark (0.2 eV and 25%, with differences under 50% off and 85% right in sign). Trends between faces are barely tested. No measured case had a halogen, a precursor or a large ligand, or was on Mo or a compound.", "In all 26 whole reactions that were checked against tabulated enthalpies (of metal halides, carbonyls and RuO₄), all four methods put the way from the gaseous precursor to the film too far uphill, by a mean 1.6 to 1.9 eV a molecule (47% to 57% of the mean size). Their spread doesn't show this error, and how it's shared among the steps is unknown.", "That check is of clean faces. Among spectators only two values were checked, water's binding among O on Ru and CO's barrier to burning among O on Rh (with 0.44 of a layer, against the measured 0.5), and the mean absolute error was 0.18 eV (20% of the mean size) in rev-vdW-DF2, 0.33 (37%) in r²SCAN+rVV10, 0.18 (21%) in optB88-vdW and 0.27 (30%) in RPBE. These are too few for a pass.", "A lower arrangement may exist. A fragment that is no step's reactant has seldom had such a start.", "Of 161 random states and tops on covered faces, a search twice as long from another seed found one lower by over 0.1 eV for 29 (18%), by 1.12 eV at most, and only a higher one for 25. It found one for 1 of the 2 that had none.", "In 14 random cases with no spin in the narrower cells, VASP's r²SCAN+rVV10 gave the saddles' heights over their two ends within 0.008 eV of this program's on average (1.0% of their mean size), and 0.04 eV at worst."], "search": "The learned potential PET-MAD relaxed 56 starts, and then 32 changes to the lowest. The starts brought the free molecule down onto the layer or into a hole in it, or took its poses from the clean face, so a lower form may lie behind a barrier. Some were set aside, as two spectators came within bonding distance (22 starts); it broke up (2 starts); it bonded to a spectator (1 start). Another learned potential relaxed the lowest again. DFT relaxed 7 of the proposed structures. The given state is from one that was taken from the path of a step.", "reaction": "MoOCl4(g) → MoOCl4*", "its_energy_eV": {"covered": {"rev-vdW-DF2": -3.39, "r²SCAN+rVV10": -4.04, "optB88-vdW": -3.45, "RPBE": -1.15, "range": "2.89 eV, 96% of their mean size (0.65 eV without RPBE)", "signs": "agree"}, "clean": {"rev-vdW-DF2": -6.07, "r²SCAN+rVV10": -6.79, "optB88-vdW": -5.98, "RPBE": -3.88}}, "rise_from_the_clean_face_eV": {"rev-vdW-DF2": 2.68, "r²SCAN+rVV10": 2.75, "optB88-vdW": 2.54, "RPBE": 2.74, "range": "0.21 eV, 8% of their mean size (0.21 eV without RPBE)", "signs": "agree"}, "entrance": "PET-MAD pressed the molecule through the layer onto the slab and lifted it off in several ways, and DFT relaxed only the highest point of the lowest one or two, with the height of its centre held and springs that keep its bonds from stretching far, which can raise it. A point whose layer then moved by over 0.8 Å is passed over, so the easiest way in may be lower. It lay 4.5 Å from the slab, and at -1.67 eV against the free molecule in rev-vdW-DF2. So no clear barrier over the gas was seen, but the potential may hide one further in. In rev-vdW-DF2 it takes 0.5 eV/Å to hold it there, so it's on a steep slope, and the top lies elsewhere.", "in_rev-vdW-DF2": {"bonded": "Mo to 3 Mo; Cl to 1 Mo; O to 3 Mo", "bonded_on_the_clean_face": "Mo to 4 Mo; Cl to 3 Mo (×2); Cl to 2 Mo; O to 3 Mo", "bonds_to_the_slab_Å": {"Mo1–Mo(s)": [2.95, 3.09, 3.17], "Cl3–Mo(s)": [2.54], "O6–Mo(s)": [2.06, 2.08, 2.12]}, "own_bonds_Å": {"Mo1–Cl2": 2.37, "Mo1–Cl3": 2.53, "Mo1–Cl4": 2.38, "Mo1–Cl5": 2.38, "Mo1–O6": 2.09}, "bader_charge_e": -1.84, "bader_charges_e": {"Mo1": 1.42, "Cl2": -0.55, "Cl3": -0.56, "Cl4": -0.53, "Cl5": -0.54, "O6": -1.08}, "work_function_eV": {"the_layer_alone": 2.9, "with_it": 4.98}, "moment_of_the_cell_μB": 1.22, "wavenumbers_cm-1": "34 60 75 107 115 129 144 154 191 204 210 235 274 297 313 438 501 528", "to_the_nearest_spectators_Å": ["Cl5–H(l) 2.09", "Cl4–H(l) 2.24", "Cl2–H(l) 2.34"], "structure_Å": "Mo1 0.00 0.00 2.57; Cl2 1.84 1.05 3.63; Cl3 1.68 -1.89 2.45; Cl4 -1.12 -1.60 3.94; Cl5 -1.20 1.67 3.76; O6 -1.60 -0.39 1.28; Mo(s) -0.33 -1.35 -0.03; Mo(s) -1.20 1.19 -0.01; Mo(s) 1.54 0.97 -0.02; Mo(s) 2.49 -1.67 0.04; Mo(s) -3.14 -1.09 0.00; H(l) -2.53 2.13 2.21; H(l) -0.81 -2.95 2.18; H(l) 2.47 2.61 2.00"}, "doubts": ["Some of these results are doubtful; see the notes after them."], "notes_on_the_results": {"doubts": ["In rev-vdW-DF2 2 of 4 starts of MoOCl4* on the clean face didn't stay as they were. The lowest of those became MoOCl2* + 2 Cl*, 1.17 eV below the given state, which may be short-lived.", "On PET-MAD 63 of 64 starts of MoOCl4* on the clean face broke up, so it may split as it lands. Its state is only the lowest that stayed whole."]}, "run_times": ["a search for a fragment's layers with the learned potential PET-MAD (100 atoms): 1,037 s on 16 vCPUs (AMD EPYC).", "anneals by molecular dynamics, and relaxations with a learned potential, and not DFT (88 atoms): 86 s on one shared H100.", "relaxations with a learned potential, and not DFT, 2 runs (88 to 94 atoms): 1 s each on one shared H100.", "rev-vdW-DF2 relaxation of a slab in our DFT code, 12 runs (88 to 94 atoms): 40 to 475 s each on 16 vCPUs (AMD EPYC, Intel Xeon).", "rev-vdW-DF2 single point on a slab in our DFT code, with a search for lower electronic states, 5 runs (88 to 94 atoms): 24 to 469 s each on 16 vCPUs (AMD EPYC).", "a search for a fragment's poses with the learned potential PET-MAD (70 atoms): 375 s on 16 vCPUs (AMD EPYC).", "a search for a fragment's poses among spectators with the learned potential PET-MAD, 2 runs (94 atoms): 787 to 827 s each on 16 vCPUs (AMD EPYC).", "a search for spectators' places around a held fragment with the learned potential PET-MAD (94 atoms): 209 s on 16 vCPUs (Intel Xeon).", "r²SCAN+rVV10 single point on a slab in our DFT code, with a search for lower electronic states, 3 runs (88 to 94 atoms): 205 to 480 s each on 16 vCPUs (AMD EPYC).", "optB88-vdW single point on a slab in our DFT code, with a search for lower electronic states, 3 runs (88 to 94 atoms): 51 to 792 s each on 16 vCPUs (AMD EPYC, Intel Xeon).", "RPBE single point on a slab in our DFT code, with a search for lower electronic states, 3 runs (88 to 94 atoms): 45 to 343 s each on 16 vCPUs (AMD EPYC, Intel Xeon).", "rev-vdW-DF2 force constants of an adsorbate by finite differences in our DFT code (94 atoms): 1,720 s on 16 vCPUs (Intel Xeon).", "rev-vdW-DF2 relaxation with a molecule's height held in our DFT code, with the learned potential PET-MAD choosing the steps, 2 runs (94 atoms): 228 to 310 s each on 16 vCPUs (AMD EPYC)."]}